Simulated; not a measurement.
{"layers_of": "Cp", "formula": "C5H5", "series": "Only the coverage changes.", "abbreviations": {"Cp": "cyclopentadienyl, C5H5"}, "face": "tetragonal MoSi₂(112)", "about": "Part of a network of reactions for the thermal atomic layer deposition of MoSi2 on itself. The slab was cut from the crystal at rev-vdW-DF2's lattice (a = 3.215, c = 7.867 Å), and is 8.3 Å thick, with its lowest 57% of atoms held and Si outermost. In rev-vdW-DF2 it had the lowest surface energy of 19 endings of 9 low-index faces that aren't polar, each in its smallest cell, at chemical potentials midway between those of the film's equilibria with its two neighbouring solids. In rev-vdW-DF2's tests of this slab with Cl, CO and an adatom, a finer k-mesh than the energies' moved an energy of adsorption by up to 0.02 eV (1.8%), a wider cell (where the site was the same) by 0.03 eV (2.3%), and more held layers by 0.09 eV (7.4%), where the percentages are of those energies' mean size. Its outer atoms shift off their symmetric places, in patterns that lie within 0.02 eV a cell of one another. The film is taken to be this form of the crystal, though it may grow in another, or be amorphous.", "method": "Plane-wave PAW DFT in our DFT code. rev-vdW-DF2 made the structures and vibrations, from starts that learned potentials proposed, and r²SCAN+rVV10, optB88-vdW and RPBE are single points on those structures. optB88-vdW is close kin to rev-vdW-DF2, so their agreement shows little. RPBE has no dispersion, so it binds large fragments too weakly, to the slab and to each other. A star marks what is adsorbed. Energies are electronic, with no zero-point energy unless they say so. PET-MAD ran with D3 dispersion. The slab is Mo32Si80, with its lowest 64 atoms held, in a cell of 1.65 nm² by 27.5 Å, with a dipole correction. Its k-mesh is 2×2 shifted for structures and 2×2 shifted for energies, which are extrapolated from a Gaussian smearing of 0.2 eV. Each energy had a search for lower electronic states. rev-vdW-DF2's also tested for a magnet, and the other methods have spin only where it found one. Each layer is the lowest that was found with every copy whole and touching the slab, and with no atom of the slab over about 1.8 Å from its site. It has to repeat with the cell, so an order that doesn't fit is missed. Copies may not come within bonding distance, of about 1.25 single bonds, except by metal, Si or B atoms, or as bare P. Nothing here tests a layer against breaking up, or against a compound of the film. The cell holds only a few copies, and some counts can't pack evenly in it. So where the binding jumps, and by how much, depends on the cell as well as on the ligand. ", "known_errors": ["Against 9 binding energies of H, O and small molecules on Ru, Rh and Ir, derived from measurements, the mean absolute error was 0.33 eV (29% of the mean size) in rev-vdW-DF2, 0.49 (43%) in r²SCAN+rVV10, 0.33 (29%) in optB88-vdW and 0.29 (25%) in RPBE. In rev-vdW-DF2, all of them were too strong. RPBE's error is mostly that of NH₃ and two alkanes, which it binds too weakly or not at all. In rev-vdW-DF2, 7 differences between them of over 0.2 eV (0.61 on average) were 25% off, and 100% had the right sign. So rev-vdW-DF2 missed our pass mark (0.2 eV and 25%, with differences under 50% off and 85% right in sign). Trends between faces are barely tested. No measured case had a halogen, a precursor or a large ligand, or was on Mo or a compound.", "Against the 7 densest layers seen in vacuum on Ru and Rh, the mean absolute error was 0.10 of a layer (17% of the mean size) in rev-vdW-DF2, 0.14 (23%) in r²SCAN+rVV10, 0.10 (17%) in optB88-vdW and 0.08 (14%) in RPBE. Ours end where one more molecule binds by under 30 kT, partly at assumed temperatures, and Cl's and Br's were 56% and 31% too dense in rev-vdW-DF2, though slow sticking may limit the measured ones. Against 2 measured falls of binding with coverage on Ru, the mean absolute error was 0.18 eV (41% of the mean size) in rev-vdW-DF2, 0.15 (34%) in r²SCAN+rVV10, 0.18 (40%) in optB88-vdW and 0.07 (16%) in RPBE. So rev-vdW-DF2 met our pass mark (20% in the layers, and 0.2 eV and 50% in the falls). No measured case was of a large ligand, or on Mo or a compound.", "For 42 random fragments and faces, a search twice as long from another seed differed by 0.010 eV a copy on average over 216 counts (4% of their mean change with coverage), and 0.24 at worst, where no atom of the slab had moved by over 0.8 Å. Where one had, it was 0.037 eV a copy on average over 69 counts (11% of their mean change with coverage), and 0.23 at worst.", "In 54 random cases with no spin in the narrower cells, VASP's r²SCAN+rVV10 gave the changes in a copy's mean energy with coverage within 0.011 eV of this program's on average (2.4% of their mean size), and 0.05 eV at worst."], "search": "At each count the learned potential PET-MAD began 48 to 96 relaxations, of ordered and random arrangements and of changes to the lowest. Another learned potential also ranked the lowest, with short anneals. DFT relaxed up to 5 of each count, and a lower one may exist.", "reaction": "5 CH4(g) → (Cp)* + 7.5 H2(g)", "how_to_read": "A further copy's energy is the mean for those added since the row before. Structures have z from the clean slab's highest atom, and leave out H. Distances between copies leave out H.", "clean_face_in_rev-vdW-DF2": {"sides_Å": [[12.86, 0.0], [-0.01, 12.86]], "repeats_of_its_smallest_cell": 8, "work_function_eV": 4.59, "highest_atoms_Å": "Si 1.64 1.62 -1.59; Si 8.07 1.62 -1.59; Si 4.85 4.84 -1.59; Si 1.64 8.05 -1.60; Si 11.28 4.84 -1.60; Si 8.06 8.05 -1.60; Si 4.85 11.27 -1.59; Si 11.28 11.26 -1.59; Mo 12.04 2.40 -1.16; Mo 5.62 2.40 -1.16; Mo 2.40 5.62 -1.16; Mo 12.04 8.83 -1.16; Mo 8.83 5.62 -1.16; Mo 5.61 8.83 -1.16; Mo 2.39 12.04 -1.16; Mo 8.82 12.04 -1.16; Si 0.05 -0.01 -0.47; Si 6.48 -0.01 -0.47; Si 3.26 3.20 -0.47; Si 0.05 6.42 -0.47; Si 9.69 3.20 -0.47; Si 6.47 6.42 -0.47; Si 3.26 9.63 -0.47; Si 9.69 9.63 -0.47; Si 0.89 3.84 0.00; Si 7.32 3.83 0.00; Si 4.10 7.05 0.00; Si 0.89 10.26 0.00; Si 10.53 7.04 0.00; Si 7.31 10.26 0.00; Si 4.11 0.62 0.00; Si 10.53 0.62 0.00"}, "layers": [{"copies": 1, "per_nm²": 0.6, "each_further_copy_eV": {"rev-vdW-DF2": 5.01, "r²SCAN+rVV10": 5.75, "optB88-vdW": 4.98, "RPBE": 6.48, "range": "1.50 eV, 27% of their mean size (0.77 eV without RPBE)", "signs": "agree"}, "in_rev-vdW-DF2": {"copies_by_their_bonds": {"C to 1 Si (×3)": 1}, "bonds_to_the_slab_Å": {"C–Si": "1.95 to 1.99"}, "mean_bader_charge_e": -1.58, "work_function_eV": 4.34, "largest_move_of_a_slab_atom_Å": 0.25, "structure_Å": "C 12.98 11.18 1.85; C 12.70 12.67 1.56; C 11.20 12.94 1.86; C 10.69 11.60 2.28; C 11.65 10.65 2.28"}}, {"copies": 2, "per_nm²": 1.2, "each_further_copy_eV": {"rev-vdW-DF2": 5.0, "r²SCAN+rVV10": 5.72, "optB88-vdW": 4.96, "RPBE": 6.53, "range": "1.57 eV, 28% of their mean size (0.76 eV without RPBE)", "signs": "agree"}, "mean_of_all_copies_eV": {"rev-vdW-DF2": 5.01, "r²SCAN+rVV10": 5.74, "optB88-vdW": 4.97, "RPBE": 6.51}, "in_rev-vdW-DF2": {"copies_by_their_bonds": {"C to 1 Si (×3)": 2}, "bonds_to_the_slab_Å": {"C–Si": "1.95 to 1.99"}, "to_the_nearest_other_copy_Å": "6.58", "mean_bader_charge_e": -1.62, "work_function_eV": 4.16, "largest_move_of_a_slab_atom_Å": 0.28, "structure_Å": "C 3.31 1.53 1.82; C 3.02 3.02 1.50; C 1.53 3.30 1.82; C 1.01 1.96 2.24; C 1.97 1.01 2.24; C 9.73 7.96 1.82; C 9.44 9.45 1.50; C 7.95 9.73 1.82; C 7.44 8.39 2.24; C 8.39 7.44 2.24"}}, {"copies": 3, "per_nm²": 1.8, "each_further_copy_eV": {"rev-vdW-DF2": 5.35, "r²SCAN+rVV10": 6.15, "optB88-vdW": 5.21, "RPBE": 6.69, "range": "1.48 eV, 25% of their mean size (0.94 eV without RPBE)", "signs": "agree"}, "mean_of_all_copies_eV": {"rev-vdW-DF2": 5.12, "r²SCAN+rVV10": 5.87, "optB88-vdW": 5.05, "RPBE": 6.57}, "in_rev-vdW-DF2": {"copies_by_their_bonds": {"C to 1 Si (×3)": 2, "C to 1 Si": 1}, "bonds_to_the_slab_Å": {"C–Si": "1.95 to 2.00"}, "to_the_nearest_other_copy_Å": "4.15 to 4.32", "mean_bader_charge_e": -1.27, "work_function_eV": 4.27, "largest_move_of_a_slab_atom_Å": 0.44, "structure_Å": "C 9.75 7.96 1.81; C 9.46 9.45 1.50; C 7.97 9.73 1.82; C 7.46 8.39 2.26; C 8.41 7.44 2.24; C 3.34 8.03 1.92; C 3.10 9.55 1.71; C 1.59 9.80 1.93; C 1.06 8.48 2.37; C 2.00 7.52 2.36; C 4.67 2.97 2.89; C 3.23 3.00 2.77; C 2.79 1.77 2.35; C 3.96 0.90 2.13; C 5.12 1.72 2.54"}}, {"copies": 4, "per_nm²": 2.4, "each_further_copy_eV": {"rev-vdW-DF2": 5.2, "r²SCAN+rVV10": 5.95, "optB88-vdW": 5.1, "RPBE": 6.63, "range": "1.53 eV, 27% of their mean size (0.85 eV without RPBE)", "signs": "agree"}, "mean_of_all_copies_eV": {"rev-vdW-DF2": 5.14, "r²SCAN+rVV10": 5.89, "optB88-vdW": 5.06, "RPBE": 6.58}, "in_rev-vdW-DF2": {"copies_by_their_bonds": {"C to 1 Si (×3)": 2, "C to 1 Si": 2}, "bonds_to_the_slab_Å": {"C–Si": "1.95 to 2.00"}, "to_the_nearest_other_copy_Å": "4.17 to 4.19", "mean_bader_charge_e": -1.11, "work_function_eV": 4.28, "largest_move_of_a_slab_atom_Å": 0.35, "structure_Å": "C 6.53 4.76 1.84; C 6.26 6.26 1.56; C 4.77 6.55 1.85; C 4.24 5.21 2.27; C 5.19 4.25 2.26; C 1.91 11.21 2.61; C 0.68 10.55 2.13; C -0.38 11.56 2.32; C 0.20 12.72 2.77; C 1.62 12.50 2.94; C 8.33 11.19 2.61; C 7.09 10.56 2.14; C 6.06 11.60 2.31; C 6.67 12.75 2.75; C 8.08 12.50 2.94; C 12.96 4.76 1.84; C 12.69 6.26 1.56; C 11.19 6.54 1.85; C 10.67 5.21 2.27; C 11.62 4.25 2.26"}}, {"copies": 5, "per_nm²": 3.0, "each_further_copy_eV": {"rev-vdW-DF2": 5.2, "r²SCAN+rVV10": 5.75, "optB88-vdW": 4.93, "RPBE": 6.24, "range": "1.31 eV, 24% of their mean size (0.82 eV without RPBE)", "signs": "agree"}, "mean_of_all_copies_eV": {"rev-vdW-DF2": 5.15, "r²SCAN+rVV10": 5.86, "optB88-vdW": 5.04, "RPBE": 6.51}, "in_rev-vdW-DF2": {"copies_by_their_bonds": {"C to 1 Si": 5}, "bonds_to_the_slab_Å": {"C–Si": "1.96 to 1.98"}, "to_the_nearest_other_copy_Å": "3.20 to 3.58", "mean_bader_charge_e": -0.6, "work_function_eV": 4.54, "largest_move_of_a_slab_atom_Å": 0.37, "structure_Å": "C 11.49 1.41 2.71; C 10.30 0.79 2.10; C 9.19 1.74 2.41; C 9.72 2.81 3.08; C 11.14 2.60 3.27; C 3.99 8.22 2.89; C 3.66 7.04 2.05; C 4.67 6.02 2.45; C 5.51 6.57 3.37; C 5.08 7.93 3.65; C 4.60 1.90 2.71; C 3.90 0.74 2.10; C 2.48 0.92 2.51; C 2.36 2.09 3.20; C 3.68 2.69 3.33; C 11.44 5.96 2.32; C 10.63 7.18 2.11; C 11.52 8.29 2.53; C 12.73 7.77 2.87; C 12.68 6.33 2.75; C 7.74 9.33 2.56; C 6.86 10.41 2.07; C 7.27 11.60 2.84; C 8.29 11.25 3.67; C 8.59 9.85 3.49"}}, {"copies": 6, "per_nm²": 3.6, "each_further_copy_eV": {"rev-vdW-DF2": 5.4, "r²SCAN+rVV10": 6.13, "optB88-vdW": 5.22, "RPBE": 7.13, "range": "1.91 eV, 32% of their mean size (0.91 eV without RPBE)", "signs": "agree"}, "mean_of_all_copies_eV": {"rev-vdW-DF2": 5.19, "r²SCAN+rVV10": 5.91, "optB88-vdW": 5.07, "RPBE": 6.62}, "in_rev-vdW-DF2": {"copies_by_their_bonds": {"C to 1 Si": 6}, "bonds_to_the_slab_Å": {"C–Si": "1.95 to 1.98"}, "to_the_nearest_other_copy_Å": "3.37 to 3.47", "mean_bader_charge_e": -0.6, "work_function_eV": 4.54, "largest_move_of_a_slab_atom_Å": 0.24, "structure_Å": "C -2.15 0.73 2.11; C -1.35 1.89 2.54; C -0.10 1.45 2.90; C -0.05 0.02 2.76; C -1.27 -0.43 2.32; C -2.16 7.16 2.11; C -1.36 8.32 2.55; C -0.11 7.89 2.91; C -0.06 6.45 2.77; C -1.27 6.00 2.32; C 4.31 1.63 2.91; C 3.52 0.74 2.03; C 3.70 -0.61 2.62; C 4.53 -0.51 3.70; C 4.92 0.89 3.87; C 4.31 8.05 2.91; C 3.52 7.16 2.03; C 3.69 5.81 2.62; C 4.52 5.90 3.69; C 4.90 7.29 3.88; C 8.69 4.58 3.61; C 8.55 3.13 3.57; C 7.57 2.80 2.68; C 7.04 4.05 2.08; C 7.80 5.13 2.74; C 8.69 10.99 3.62; C 8.53 9.55 3.58; C 7.55 9.23 2.68; C 7.03 10.48 2.08; C 7.80 11.55 2.75"}}, {"copies": 7, "per_nm²": 4.2, "each_further_copy_eV": {"rev-vdW-DF2": 6.22, "r²SCAN+rVV10": 6.93, "optB88-vdW": 6.03, "RPBE": 7.84, "range": "1.81 eV, 27% of their mean size (0.90 eV without RPBE)", "signs": "agree"}, "mean_of_all_copies_eV": {"rev-vdW-DF2": 5.34, "r²SCAN+rVV10": 6.05, "optB88-vdW": 5.2, "RPBE": 6.79}, "in_rev-vdW-DF2": {"copies_by_their_bonds": {"C to 1 Si": 7}, "bonds_to_the_slab_Å": {"C–Si": "1.93 to 1.97"}, "to_the_nearest_other_copy_Å": "3.26 to 3.33", "mean_bader_charge_e": -0.61, "work_function_eV": 4.53, "largest_move_of_a_slab_atom_Å": 0.45, "structure_Å": "C 1.11 5.16 3.71; C 2.44 4.60 3.61; C 2.44 3.64 2.63; C 1.08 3.53 2.07; C 0.28 4.53 2.82; C 4.88 0.98 3.02; C 4.07 0.21 2.04; C 2.74 0.07 2.71; C 2.80 0.67 3.93; C 4.12 1.23 4.12; C 11.00 1.63 2.85; C 10.35 0.55 2.06; C 11.13 -0.67 2.39; C 12.13 -0.33 3.26; C 12.05 1.09 3.54; C 6.48 5.09 2.94; C 6.64 3.91 2.05; C 7.67 3.08 2.72; C 8.07 3.71 3.86; C 7.32 4.95 4.00; C 10.11 6.39 3.01; C 10.44 7.46 2.04; C 11.51 8.25 2.71; C 11.72 7.72 3.95; C 10.85 6.57 4.14; C 3.50 7.37 2.10; C 4.40 8.29 2.82; C 3.69 9.37 3.27; C 2.30 9.19 2.91; C 2.16 8.00 2.25; C 7.51 11.51 2.84; C 6.97 10.37 2.07; C 7.63 9.18 2.66; C 8.47 9.60 3.66; C 8.39 11.04 3.77"}}, {"copies": 8, "per_nm²": 4.8, "each_further_copy_eV": {"rev-vdW-DF2": 6.62, "r²SCAN+rVV10": 7.33, "optB88-vdW": 6.42, "RPBE": 8.51, "range": "2.09 eV, 29% of their mean size (0.91 eV without RPBE)", "signs": "agree"}, "mean_of_all_copies_eV": {"rev-vdW-DF2": 5.5, "r²SCAN+rVV10": 6.21, "optB88-vdW": 5.36, "RPBE": 7.01}, "in_rev-vdW-DF2": {"copies_by_their_bonds": {"C to 1 Si": 8}, "bonds_to_the_slab_Å": {"C–Si": "1.93 to 1.95"}, "to_the_nearest_other_copy_Å": "3.01 to 3.09", "mean_bader_charge_e": -0.61, "work_function_eV": 4.45, "largest_move_of_a_slab_atom_Å": 0.37, "structure_Å": "C 0.07 10.64 2.99; C 1.07 10.02 2.06; C 2.38 10.36 2.67; C 2.17 11.07 3.81; C 0.74 11.25 4.00; C 6.50 10.65 2.98; C 7.49 10.03 2.06; C 8.80 10.37 2.67; C 8.60 11.08 3.81; C 7.17 11.27 4.00; C -0.93 3.94 2.52; C 0.46 3.67 2.05; C 1.31 4.30 3.08; C 0.52 4.87 4.02; C -0.87 4.64 3.68; C 5.49 3.94 2.52; C 6.88 3.66 2.05; C 7.74 4.30 3.08; C 6.94 4.87 4.03; C 5.55 4.64 3.68; C 2.70 7.07 2.77; C 3.99 6.98 2.04; C 4.95 7.67 2.93; C 4.31 8.07 4.06; C 2.91 7.70 3.96; C 9.15 1.00 2.64; C 10.37 0.42 2.03; C 11.46 0.77 2.98; C 10.92 1.45 4.03; C 9.49 1.61 3.81; C 2.69 0.98 2.62; C 3.93 0.41 2.03; C 5.00 0.79 2.99; C 4.44 1.46 4.03; C 3.01 1.59 3.80; C 9.11 7.07 2.77; C 9.32 7.70 3.96; C 10.72 8.08 4.06; C 11.37 7.67 2.93; C 10.41 6.98 2.04"}}, {"copies": 9, "per_nm²": 5.4, "mean_of_all_copies_eV": {"rev-vdW-DF2": 5.81, "r²SCAN+rVV10": 6.52, "optB88-vdW": 5.68, "RPBE": 7.46}, "in_rev-vdW-DF2": {"copies_by_their_bonds": {"C to 1 Si": 8, "C to 1 Mo and 1 Si; H to 1 Mo": 1}, "bonds_to_the_slab_Å": {"C–Mo": "2.67", "C–Si": "1.92 to 1.98", "H–Mo": "2.03"}, "to_the_nearest_other_copy_Å": "2.90 to 3.11", "mean_bader_charge_e": -0.62, "work_function_eV": 4.24, "largest_move_of_a_slab_atom_Å": 1.32, "structure_Å": "C 9.32 6.50 2.76; C 10.59 6.64 2.01; C 11.52 7.25 2.98; C 10.87 7.42 4.16; C 9.50 6.96 4.02; C 4.36 -1.23 3.43; C 5.11 -0.87 2.21; C 5.96 0.29 2.63; C 5.70 0.57 3.94; C 4.71 -0.37 4.43; C 9.30 -0.05 2.76; C 10.58 0.16 2.04; C 11.43 0.88 3.02; C 10.75 1.00 4.19; C 9.43 0.42 4.03; C 4.37 3.61 1.92; C 4.01 2.58 0.92; C 3.10 1.67 1.69; C 3.02 2.11 2.98; C 3.83 3.29 3.13; C 11.98 3.81 2.71; C 13.34 3.95 2.10; C 14.08 4.77 3.10; C 13.28 5.00 4.17; C 11.98 4.40 3.94; C 3.72 7.01 2.05; C 4.69 7.46 3.07; C 4.02 8.17 4.03; C 2.62 8.25 3.68; C 2.42 7.57 2.51; C 9.21 9.67 2.57; C 7.85 9.37 2.05; C 6.96 9.70 3.20; C 7.72 10.15 4.24; C 9.11 10.12 3.85; C -0.30 10.25 3.04; C 0.80 10.59 2.10; C 1.46 11.75 2.75; C 0.88 11.98 3.95; C -0.22 11.05 4.13; C 6.78 4.60 3.25; C 7.31 3.68 2.19; C 8.54 3.13 2.82; C 8.63 3.56 4.10; C 7.54 4.47 4.37"}}, {"copies": 10, "per_nm²": 6.1, "mean_of_all_copies_eV": {"rev-vdW-DF2": 6.21, "r²SCAN+rVV10": 6.94, "optB88-vdW": 6.1, "RPBE": 7.98}, "in_rev-vdW-DF2": {"copies_by_their_bonds": {"C to 1 Si": 8, "C to 1 Mo and 1 Si; H to 1 Mo": 2}, "bonds_to_the_slab_Å": {"C–Mo": "2.57 to 2.60", "C–Si": "1.89 to 2.02", "H–Mo": "1.99 to 2.02"}, "to_the_nearest_other_copy_Å": "2.78 to 3.01", "mean_bader_charge_e": -0.64, "work_function_eV": 4.05, "largest_move_of_a_slab_atom_Å": 1.16, "structure_Å": "C 9.71 5.59 3.13; C 10.89 5.73 2.25; C 11.83 6.58 3.02; C 11.30 6.80 4.25; C 10.00 6.17 4.33; C 10.67 0.35 3.51; C 11.34 0.06 2.20; C 12.78 0.00 2.58; C 12.91 0.18 3.92; C 11.60 0.39 4.50; C 0.80 9.22 3.31; C 1.61 9.17 2.06; C 2.96 9.57 2.53; C 2.94 9.80 3.86; C 1.59 9.59 4.35; C 7.01 3.90 3.42; C 7.49 3.17 2.20; C 8.73 2.51 2.69; C 8.90 2.77 4.02; C 7.82 3.61 4.47; C -0.38 3.26 2.90; C 0.65 3.87 2.01; C 1.38 4.80 2.89; C 0.91 4.68 4.16; C -0.17 3.71 4.17; C 4.58 6.74 2.18; C 5.99 6.77 2.67; C 6.00 6.96 4.02; C 4.64 7.11 4.48; C 3.79 7.04 3.42; C 3.58 -0.38 3.46; C 4.59 -0.49 2.37; C 5.70 0.40 2.84; C 5.42 0.83 4.10; C 4.12 0.33 4.49; C 8.07 11.42 2.77; C 7.22 10.45 2.05; C 6.28 9.95 3.08; C 6.63 10.50 4.28; C 7.72 11.41 4.09; C 4.55 3.62 1.86; C 4.14 2.61 0.88; C 3.10 1.82 1.62; C 2.98 2.34 2.88; C 3.89 3.43 3.04; C 11.06 9.90 2.01; C 10.37 9.69 3.16; C 9.40 8.67 2.93; C 9.50 8.21 1.65; C 10.58 9.00 0.95"}}], "denser_layers": "The search stopped once further copies bound over 3.5 eV more weakly than a lone one on PET-MAD. Beyond 9 in the cell further copies bind over 3.5 eV more weakly than a lone one in rev-vdW-DF2, so those rows are forced packings. A real layer may saturate well before that, or take up more by rebuilding the face further.", "whether_the_methods_agree_on_further_copies": {"margin_eV": 0.05, "on_each_member's_sign": {"agree": 8, "disagree": 0}, "on_each_pair's_order": {"agree": 23, "disagree": 2, "too_close_to_tell": 3}}, "doubts": ["Some of these results are doubtful; see the notes after them."], "notes_on_the_results": {"doubts": ["With 9, 10 in the cell, atoms of the slab move by up to 1.3 Å, which the listed structures don't show. So those energies include a lifting of atoms or a rebuilding of the face, which wasn't searched for itself. They can lie several eV a cell above the lowest, so no further copy's energy is listed between such a row and the next."]}, "run_times": ["a search for a fragment's layers with the learned potential PET-MAD (212 atoms): 7,600 s on 16 vCPUs (AMD EPYC).", "anneals by molecular dynamics, and relaxations with a learned potential, and not DFT, 10 runs (122 to 212 atoms): 115 to 151 s each on one shared H100.", "relaxations with a learned potential, and not DFT, 10 runs (122 to 212 atoms): 2 to 3 s each on one shared H100.", "rev-vdW-DF2 relaxation of a slab in our DFT code, 42 runs (112 to 212 atoms): 64 to 1,071 s each on 16 vCPUs (AMD EPYC).", "rev-vdW-DF2 single point on a slab in our DFT code, with a search for lower electronic states, 12 runs (112 to 212 atoms): 41 to 1,001 s each on 16 vCPUs (AMD EPYC, Intel Xeon).", "r²SCAN+rVV10 single point on a slab in our DFT code, with a search for lower electronic states, 11 runs (112 to 212 atoms): 120 to 218 s each on 16 vCPUs (AMD EPYC).", "optB88-vdW single point on a slab in our DFT code, with a search for lower electronic states, 11 runs (112 to 212 atoms): 40 to 95 s each on 16 vCPUs (AMD EPYC, Intel Xeon).", "RPBE single point on a slab in our DFT code, with a search for lower electronic states, 11 runs (112 to 212 atoms): 36 to 66 s each on 16 vCPUs (AMD EPYC)."]}